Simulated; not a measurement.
{"material": "Sn(100) on BaO(110) (rock salt structure)", "family": "metal films on oxides and halides", "design": {"metal": "Sn(100)", "substrate": "BaO(110)"}, "interface": "Sn(100) on BaO(110) (rock salt structure)", "metal_structure": "β-tin", "model": "A clean film on a clean face, at 0 K. It is strained to a common cell with at least six of its atoms to a layer, and never to a smaller one or a multiple of that, even where the two lattices match, so it usually meets the face at many different sites. The work of adhesion is the work to part them, or twice the metal's surface energy if that is less. The contact angle follows from it by the Young–Dupré equation.", "method": "r²SCAN+rVV10 with PAW at 450 eV, in the DFT code. The learned potential PET-MAD searched for the face's reconstruction and the film's placing, and DFT relaxed the lowest that it found, with the ceramic's lower half held and the film's outer layers rigid. There is no dipole correction. Each material's crystal and surface energy, and an insulator's band edges, were calculated once beforehand, and aren't among this design's timed runs.", "check_against_measurements": {"summary": "The work of adhesion was compared with published wetting, mostly read at second hand (Harding 1970, Ogino 1973, Li 1992, Gladkikh 2015, and others). Nearly all is of liquid drops, whose works were divided by 0.78, the median ratio of the liquids' measured tensions to the calculated surface energies. On 46 pairs, changes were 0.73 J/m² off, against 0.84 for predicting none, but changes of substrate alone were no better than predicting none, and Fe, Co and Ni on silica came out about 1 J/m² too low. So the least change is supported only for a change of metal. A single contact angle, fitted to all pairs, does better, at 0.60. Pairs that reacted in the laboratory were left out, though some are allowed here, such as Ti on MgO. The angle was not scored, and the height and the barrier are unchecked. Three pairs that were found later, on Y₂O₃ and BaTiO₃, were missed by 0.4 to 0.6 J/m², and leave those figures nearly as they are. Only 16 of the listed crystals were compared, so the rest are unchecked, as are films of Sb, Bi and compounds.", "properties": {"work of adhesion": {"bar": "missed, with an error in a change of 0.73 J/m² where at most 0.45 was allowed, and 73% of signs right where 80% were needed", "least_change_taken_as_resolved": "0.8 J/m²"}}, "failed": {"a work of adhesion's change between two substrates": "an error in a change of 0.68 J/m², against a bar of 0.45 and 0.60 for predicting no change"}}, "warnings": ["A barrier below about 1 eV may be no barrier at all, since r²SCAN's Fermi level stops near its own conduction edge, which lies up to 0.8 eV below HSE06's."], "caution": "Some of these results are doubtful; see the notes after them.", "work_of_adhesion_J_per_m2": 1.17, "work_to_part_J_per_m2": 1.17, "work_to_part_before_sides_relax_J_per_m2": 1.53, "work_to_part_by_PET_MAD_J_per_m2": 0.92, "given_back_as_sides_relax_J_per_m2": {"film": 0.16, "ceramic": 0.19}, "contact_angle_degrees": 12, "metal_surface_energy_J_per_m2": 0.59, "ceramic_surface_energy_mean_of_both_faces_J_per_m2": 1.03, "first_layer_above_highest_ceramic_atom_angstrom": 2.66, "first_layer_to_nearest_ceramic_atom": {"Sn–Ba": {"least_angstrom": 3.34, "mean_angstrom": 3.62, "film_atoms": 12, "film_atoms_near_the_least": 8, "near_means_within_angstrom": 0.35}, "Sn–O": {"least_angstrom": 2.09, "mean_angstrom": 3.42, "film_atoms": 12, "film_atoms_near_the_least": 4, "near_means_within_angstrom": 0.35}}, "in_the_top_angstrom_of_a_cell_of_the_bare_face": "1 Ba and 1 O", "area_angstrom2": 107.6, "film_principal_strains": [0.0097, -0.0402], "angle_as_laid_between_film_shortest_in_plane_bond_and_face_shortest_repeat_degrees": 38.9, "k_mesh": [3, 2, 1], "electron_barrier_with_HSE06_edges_eV": 0.52, "ceramic_HSE06_gap_on_its_mesh_eV": 3.27, "barrier_range_over_the_middle_atoms_eV": 0.85, "barrier_definition": "The bulk's HSE06 conduction edge, lined up on the electrostatic potential at the slab's middle atoms, less the slab's r²SCAN+rVV10 Fermi level. The range is the span of those atoms' line-ups. That span is between single sites of a thin, relaxed slab, and isn't the mean's error. In 173 test designs the innermost atoms alone moved the mean by at most about 0.25 eV.", "bulk_HSE06_and_r2SCAN_edges_seconds_on_16_CPUs": 16, "structure_relaxed_by_PET_MAD": {"cell_angstrom": [[-7.803, 5.518, 0.0], [-3.902, -11.035, 0.0], [0.0, 0.0, 30.601]], "elements": ["Ba", "Ba", "Ba", "Ba", "Ba", "O", "O", "O", "O", "O", "Ba", "Ba", "Ba", "Ba", "Ba", "O", "O", "O", "O", "O", "Ba", "Ba", "Ba", "Ba", "Ba", "O", "O", "O", "O", "O", "Ba", "Ba", "Ba", "Ba", "Ba", "O", "O", "O", "O", "O", "Ba", "Ba", "Ba", "Ba", "Ba", "O", "O", "O", "O", "O", "Sn", "Sn", "Sn", "Sn", "Sn", "Sn", "Sn", "Sn", "Sn", "Sn", "Sn", "Sn", "Sn", "Sn", "Sn", "Sn", "Sn", "Sn", "Sn", "Sn", "Sn", "Sn", "Sn", "Sn", "Sn", "Sn", "Sn", "Sn", "Sn", "Sn", "Sn", "Sn", "Sn", "Sn", "Sn", "Sn", "Sn", "Sn", "Sn", "Sn", "Sn", "Sn", "Sn", "Sn", "Sn", "Sn", "Sn", "Sn"], "positions_angstrom": [[-5.854, -2.698, 5.5], [-5.854, 2.82, 5.5], [-1.952, -2.698, 5.5], [-5.854, -8.216, 5.5], [-9.756, -2.698, 5.5], [-5.854, -5.835, 5.7], [-5.854, -0.317, 5.7], [-9.756, -0.317, 5.7], [-1.952, -0.317, 5.7], [-9.756, -5.835, 5.7], [-7.805, -5.509, 7.325], [-7.805, 0.008, 7.325], [-3.903, -5.509, 7.325], [-3.903, 0.008, 7.325], [-3.903, -11.027, 7.325], [-7.805, -2.773, 7.235], [-7.805, 2.745, 7.235], [-3.903, -2.773, 7.235], [-3.903, 2.745, 7.235], [-3.903, -8.291, 7.235], [-5.852, -2.759, 9.32], [-5.852, 2.759, 9.32], [-1.951, -2.759, 9.32], [-5.852, -8.277, 9.32], [-9.754, -2.759, 9.32], [-5.852, -5.518, 9.32], [-5.852, -0.0, 9.32], [-1.951, -5.518, 9.32], [-1.951, -0.0, 9.32], [-9.754, -5.518, 9.32], [-7.759, -5.518, 11.29], [-7.853, 0.008, 11.296], [-3.907, -5.512, 11.371], [-3.923, -0.027, 11.148], [-3.893, -11.0, 11.148], [-7.823, -2.758, 11.449], [-7.861, 2.744, 11.272], [-3.981, -2.76, 11.429], [-3.866, 2.782, 11.274], [-3.859, -8.267, 11.429], [-5.859, -2.684, 13.264], [-5.865, 2.775, 12.91], [-1.953, -2.389, 13.276], [-5.879, -8.635, 13.276], [-9.78, -2.821, 13.261], [-5.892, -5.452, 13.162], [-5.771, 0.086, 13.143], [-9.732, -0.04, 13.159], [-1.959, 0.005, 12.732], [-9.858, -5.58, 13.15], [-12.502, -4.598, 16.452], [-13.537, -10.895, 15.225], [-10.196, -5.839, 15.216], [-11.35, -12.374, 16.356], [-15.898, -2.283, 16.099], [-15.65, -9.236, 16.422], [-14.806, -6.392, 16.489], [-11.66, -1.758, 16.445], [-11.426, -8.727, 16.087], [-8.148, -4.134, 16.339], [-17.106, -5.166, 15.209], [-13.776, -0.121, 15.23], [-16.196, -5.405, 19.0], [-12.923, -0.859, 19.11], [-13.576, -7.258, 19.333], [-10.305, -2.703, 19.293], [-11.0, -9.079, 19.018], [-7.655, -4.562, 19.155], [-13.762, -3.703, 19.326], [-14.429, -10.092, 19.098], [-11.158, -5.544, 18.97], [-11.894, -11.906, 19.16], [-8.542, -7.39, 19.022], [-17.036, -8.256, 19.283], [-13.194, -4.088, 22.167], [-13.844, -10.525, 22.167], [-10.592, -5.927, 22.167], [-11.243, -12.365, 22.167], [-15.795, -2.249, 22.167], [-16.445, -8.686, 22.167], [-14.169, -6.847, 22.167], [-10.918, -2.249, 22.167], [-11.568, -8.686, 22.167], [-8.317, -4.088, 22.167], [-16.77, -5.008, 22.167], [-13.519, -0.41, 22.167], [-16.12, -5.467, 25.101], [-12.868, -0.869, 25.101], [-13.519, -7.307, 25.101], [-10.267, -2.709, 25.101], [-10.918, -9.146, 25.101], [-7.666, -4.548, 25.101], [-13.844, -3.628, 25.101], [-14.494, -10.066, 25.101], [-11.243, -5.468, 25.101], [-11.893, -11.905, 25.101], [-8.642, -7.307, 25.101], [-17.095, -8.226, 25.101]]}, "structure_relaxed_by_DFT": {"cell_angstrom": [[-7.803, 5.518, 0.0], [-3.902, -11.035, 0.0], [0.0, 0.0, 30.601]], "elements": ["Ba", "Ba", "Ba", "Ba", "Ba", "O", "O", "O", "O", "O", "Ba", "Ba", "Ba", "Ba", "Ba", "O", "O", "O", "O", "O", "Ba", "Ba", "Ba", "Ba", "Ba", "O", "O", "O", "O", "O", "Ba", "Ba", "Ba", "Ba", "Ba", "O", "O", "O", "O", "O", "Ba", "Ba", "Ba", "Ba", "Ba", "O", "O", "O", "O", "O", "Sn", "Sn", "Sn", "Sn", "Sn", "Sn", "Sn", "Sn", "Sn", "Sn", "Sn", "Sn", "Sn", "Sn", "Sn", "Sn", "Sn", "Sn", "Sn", "Sn", "Sn", "Sn", "Sn", "Sn", "Sn", "Sn", "Sn", "Sn", "Sn", "Sn", "Sn", "Sn", "Sn", "Sn", "Sn", "Sn", "Sn", "Sn", "Sn", "Sn", "Sn", "Sn", "Sn", "Sn", "Sn", "Sn", "Sn", "Sn"], "positions_angstrom": [[-5.854, -2.698, 5.5], [-5.854, 2.82, 5.5], [-1.952, -2.698, 5.5], [-5.854, -8.216, 5.5], [-9.756, -2.698, 5.5], [-5.854, -5.835, 5.7], [-5.854, -0.317, 5.7], [-9.756, -0.317, 5.7], [-1.952, -0.317, 5.7], [-9.756, -5.835, 5.7], [-7.805, -5.509, 7.325], [-7.805, 0.008, 7.325], [-3.903, -5.509, 7.325], [-3.903, 0.008, 7.325], [-3.903, -11.027, 7.325], [-7.805, -2.773, 7.235], [-7.805, 2.745, 7.235], [-3.903, -2.773, 7.235], [-3.903, 2.745, 7.235], [-3.903, -8.291, 7.235], [-5.852, -2.759, 9.32], [-5.852, 2.759, 9.32], [-1.951, -2.759, 9.32], [-5.852, -8.277, 9.32], [-9.754, -2.759, 9.32], [-5.852, -5.518, 9.32], [-5.852, 0.0, 9.32], [-1.951, -5.518, 9.32], [-1.951, 0.0, 9.32], [-9.754, -5.518, 9.32], [-7.759, -5.525, 11.328], [-7.849, 0.016, 11.326], [-3.905, -5.515, 11.378], [-3.923, -0.023, 11.161], [-3.882, -11.003, 11.162], [-7.805, -2.756, 11.413], [-7.851, 2.749, 11.245], [-3.968, -2.759, 11.38], [-3.851, 2.775, 11.248], [-3.839, -8.271, 11.38], [-5.856, -2.701, 13.271], [-5.852, 2.769, 12.928], [-1.969, -2.39, 13.291], [-5.838, -8.643, 13.302], [-9.755, -2.798, 13.268], [-5.863, -5.461, 13.147], [-5.777, 0.048, 13.1], [-9.746, -0.041, 13.144], [-1.951, 0.004, 12.726], [-9.836, -5.548, 13.106], [-12.511, -4.578, 16.59], [-13.523, -10.862, 15.223], [-10.223, -5.844, 15.185], [-11.33, -12.388, 16.307], [-15.855, -2.262, 16.04], [-15.701, -9.228, 16.473], [-14.777, -6.415, 16.576], [-11.599, -1.762, 16.487], [-11.452, -8.735, 16.026], [-8.165, -4.12, 16.289], [-17.079, -5.163, 15.179], [-13.784, -0.152, 15.227], [-16.249, -5.376, 18.976], [-12.91, -0.88, 19.049], [-13.542, -7.273, 19.258], [-10.308, -2.716, 19.17], [-11.016, -9.066, 18.869], [-7.625, -4.569, 19.062], [-13.789, -3.695, 19.244], [-14.433, -10.081, 19.05], [-11.07, -5.596, 19.015], [-11.919, -11.904, 19.068], [-8.505, -7.414, 18.881], [-17.033, -8.244, 19.162], [-13.193, -4.092, 22.059], [-13.843, -10.529, 22.059], [-10.592, -5.931, 22.059], [-11.242, -12.369, 22.059], [-15.794, -2.253, 22.059], [-16.444, -8.69, 22.059], [-14.168, -6.851, 22.059], [-10.917, -2.253, 22.059], [-11.567, -8.69, 22.059], [-8.316, -4.092, 22.059], [-16.77, -5.012, 22.059], [-13.518, -0.414, 22.059], [-16.119, -5.472, 24.992], [-12.868, -0.873, 24.992], [-13.518, -7.311, 24.992], [-10.267, -2.713, 24.992], [-10.917, -9.15, 24.992], [-7.666, -4.552, 24.992], [-13.843, -3.632, 24.992], [-14.494, -10.07, 24.992], [-11.242, -5.472, 24.992], [-11.892, -11.909, 24.992], [-8.641, -7.311, 24.992], [-17.095, -8.23, 24.992]]}, "notes_on_the_results": {"warnings": ["The first layer's atoms have moved sideways against one another by 0.5 Å in rms, so that layer has turned or rearranged under the rest of the film, and the results are for that structure. In PET-MAD this placing takes 0.92 J/m² to part, against a median of 0.88 for all 16.", "The first layer has been pulled out of shape. For 2 of its 12 Sn, the nearest atom of the film's other layers is 3.99 to 4.01 Å away, against 3.04 Å as it was laid. Parting the film just behind that layer wasn't calculated."]}, "run_times": ["search of a film's placings with PET-MAD (98 atoms): 106 s on 16 vCPUs (AMD EPYC).", "r²SCAN+rVV10 relaxation of a slab, 5 runs (48 to 98 atoms): 21 to 1,039 s each on 16 vCPUs (AMD EPYC, Intel Xeon).", "r²SCAN+rVV10 levels of a slab (98 atoms): 73 s on 16 vCPUs (AMD EPYC)."]}